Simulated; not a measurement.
{"formula": "Sn2Se3", "space_group": "Pnma", "property": "refractive index and optical absorption", "method": {"name": "r²SCAN+rVV10 by independent particles, moved to HSE06's gap, without excitons, local fields, phonons or spin–orbit coupling", "program": "dft", "known_error": "In our tests on 54 crystals with direct gaps over 1.2 eV, it missed the refractive index measured below the gap by 3% on average, while Abbe numbers were about a quarter too high, and absorption near the edge was often only half the measured."}, "notes": ["Local fields would lower the index and the absorption most for light polarised perpendicular to its chains.", "The onsets share the error of HSE06's gap. In our tests on 150 semiconductors to which it gave 1 to 4 eV, HSE06 missed the measured gap by 0.3 eV on average, and was up to about 1 eV too narrow in ionic ones.", "Coordinates of k are in the reciprocal axes of the conventional cell."], "caution": "The crystal's structure or ground state is in some doubt; see the notes after the results.", "values": {"refractive_index_at_long_wavelengths": 3.3, "electronic_permittivity": 10.9, "refractive_index_at_589_nm": 4.35, "refractive_index_at_589_nm_by_polarisation": {"along a": 4.3, "along b": 4.09, "along c": 4.66}, "birefringence_at_long_wavelengths": 0.245, "birefringence_at_589_nm": 0.572, "abbe_number": null, "onset_of_direct_absorption_at_1_per_μm_eV": 1.29, "onset_above_band_gap_eV": 0.29, "onset_of_direct_absorption_at_10_per_μm_eV": 1.97, "direct_absorption_at_589_nm_per_μm": 22, "efficiency_of_an_ideal_solar_cell_0.5_μm_thick_by_direct_absorption_percent": 23.2}, "structure": {"cell": {"a": 13.874, "b": 3.88, "c": 10.374}, "sites": [["Sn", "4c", 0.041, 0.25, 0.1549], ["Sn", "4c", 0.3463, 0.25, 0.9415], ["Se", "4c", 0.026, 0.25, 0.6835], ["Se", "4c", 0.2111, 0.25, 0.2705], ["Se", "4c", 0.3842, 0.25, 0.4943]], "relaxed_in": "r²SCAN+rVV10", "starting_structure": "a calculated one from the Alexandria database"}, "ground_state": {"method": "r²SCAN+rVV10", "program": "dft", "energy_above_hull_meV_per_atom": 32, "magnetic_order": "none"}, "notes_on_the_results": {"notes": ["Every transition is moved up by 0.33 eV, which makes the least direct gap 1.25 eV, as in HSE06. The band gap in HSE06 is 1.00 eV, and without phonons nothing is absorbed between the two.", "The transition across r²SCAN+rVV10's least direct gap, at a point near k = (0.28, 0, 0.35), is weak: its Kane energy 2|p|²/m is 0.05 eV, as a mean over polarisations (0.00 along a, 0.00 along b and 0.15 along c). The first transition at that point whose mean Kane energy is 1 eV or more lies 0.77 eV higher.", "Some polarisation reaches 1 per μm at 1.27 eV, and at 1.54 eV all of them do, a spread of 0.27 eV. By axis, it is first reached at 1.31 eV along a, 1.54 eV along b and 1.27 eV along c.", "Up to 8 eV, the mean ε₂, smoothed by 0.1 eV, has peaks of 11 at 2.3 eV and 14 at 4.4 eV.", "Light of 589 nm lies above the direct gap, so the index there is the real part of a complex one, which we haven't tested and which can change fast with the wavelength. The mean index doesn't rise from 656 nm to 486, where it is 3.90 and 3.24, so it has no Abbe number.", "Sunlight (AM1.5G) offers 48.2 mA/cm² above the band gap of 1.00 eV, of which a film 500 nm thick on a mirror, with no reflection at its front, absorbs 35.9 by direct transitions. With only the radiative loss of a perfect absorber with that gap, a film's efficiency would be 23.2%.", "The remaining notes are on the crystal's structure and ground state.", "Another structure of this formula, one built by analogy with a form of Sn₂S₃, in space group Pnma too but with its atoms arranged differently, lies 26 meV per atom below the crystal.", "At its size, the gap in r²SCAN+rVV10 is typically 20 to 40% too narrow, by our tests, and can be under half the real one."]}, "run_times": {"this_property": ["HSE06 single point with band energies (20 atoms, 32 k-points, bands at 7 k-points): 58 s on 32 vCPUs (AMD EPYC).", "r²SCAN+rVV10 single point with independent-particle optics (20 atoms, 56 k-points, 28-point k-mesh for the optics, 251 bands, k·p interpolation between the k-points): 49 s on 16 vCPUs (AMD EPYC).", "r²SCAN+rVV10 single point with independent-particle optics (20 atoms, 56 k-points, 1 k-point for the optics, 31 empty bands): 30 s on 16 vCPUs (AMD EPYC).", "Together these used 52 vCPU-minutes."]}}